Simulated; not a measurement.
{"formula": "Fe3O4", "space_group": "Fd-3m", "property": "sound speeds, the Debye temperature, and rough estimates of the thermal conductivity", "method": {"name": "Christoffel's equation for sound, starting from the crystal as relaxed in r²SCAN", "program": "VASP 6.6.1", "in_general": "The elastic constants, from strained cells in the ground state's own method, give the speeds and the Debye temperature. Cahill's model gives the conductivity of a glass, and Slack's formula a rough one for the crystal, with no scattering calculated and the anharmonicity guessed from Poisson's ratio. In our test on 51 measured crystals, with r²SCAN's elastic constants, Slack's was typically off by a factor of 2.6, either way. The ground state's own program gives the stresses. Our own scripts fit the elastic constants to them, and apply the published formulas.", "caveats": ["The ground state's runs didn't search the filling of the open d or f shell, so a state of lower energy, perhaps with a gap, may have been missed."]}, "structure": {"origin_choice": 2, "cell": {"a": 8.35}, "sites": [["Fe", "8a", 0.125, 0.125, 0.125], ["Fe", "16d", 0.5, 0.5, 0.5], ["O", "32e", 0.2547, 0.2547, 0.2547]], "relaxed_in": "r²SCAN", "starting_structure": "a measured one from the Crystallography Open Database"}, "values": {"longitudinal_sound_speed_of_a_polycrystal_in_km/s": null, "shear_sound_speed_of_a_polycrystal_in_km/s": null, "Debye_mean_of_the_sound_speeds_in_km/s": null, "highest_sound_speed_in_any_direction_in_km/s": null, "lowest_sound_speed_in_any_direction_in_km/s": null, "acoustic_impedance_of_a_polycrystal_in_MRayl": null, "Debye_temperature_from_the_elastic_constants_in_K": null, "least_lattice_thermal_conductivity_at_300_K_by_Cahill's_model_in_W/(m_K)": null, "lattice_thermal_conductivity_at_300_K_by_Slack's_formula_in_W/(m_K)": null}, "notes_on_the_results": {"notes": ["Sound, from the elastic constants by VASP's r²SCAN: not settled. A strained cell lies 3.0 meV per atom lower than it would if its stress were linear in the strain, so the stresses give no reliable elastic constants. That can happen where a strain lets an open shell's orbitals or spins settle into another state, or where the crystal is near an instability."]}, "run_times": {"this_calculation": ["The learned potential PET-OMat, finite-difference Hessian to precondition DFT's relaxation, 3 runs (14 atoms): 9 to 11 s each on 4 vCPUs (AMD EPYC), summing to 30 s.", "VASP, r²SCAN relaxation in a fixed cell for the elastic constants, 2 runs (14 atoms, 10×10×10 k-mesh, spin-polarised, 7 steps): 2.1 to 2.5 h each on 32 vCPUs (AMD EPYC).", "VASP, r²SCAN relaxation in a fixed cell for the elastic constants (14 atoms, 10×10×10 k-mesh, spin-polarised, 3 steps): 31 min on 16 vCPUs (AMD EPYC).", "Together these used 156 vCPU-hours."]}}